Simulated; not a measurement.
{"formula": "Zr4CoIr", "space_group": "I422", "property": "relaxed structure and formation energy", "method": {"name": "r²SCAN", "program": "dft", "known_error": "On magnetic metals in our tests, it missed measured formation enthalpies by 0.08 eV per atom and volumes by 2% on average. Its competing phases and elements may have used any of our builds. Put on one zero, their energies agreed within 0.13 meV per atom in nine of ten, but about one magnetic run in fifty ended in another state."}, "notes": ["A learned potential took the relaxation's first steps, and DFT finished it. No distortion of lower symmetry was looked for, except any that an order of spins or orbitals brings, so the crystal may be unstable against one.", "The values with spin–orbit coupling rest on a further run, with no atom moved and the spins started along c. All the others leave it out.", "The hull is built from a list of measured and predicted phases of these elements, in the same method. Most of those were relaxed by a learned potential and then loosely by DFT, which in a few left the potential's cell as it was.", "In our tests the cohesive energies of 22 transition metals missed by 0.4 eV per atom on average, and a compound carries its elements' errors in proportion.", "The states at the Fermi level are averaged over about 0.1 eV.", "The formation energy is relative to ω-Zr (lower in r²SCAN than its usual form), ferromagnetic fcc Co (lower in r²SCAN than its usual form) and fcc Ir.", "Our list of phases has no other structure of this formula, so none was compared.", "r²SCAN puts the magnetic metals Cr, Fe and Co too low in energy beside many of their compounds, so one that has been made can seem unstable, most of all where that element is among its competing phases. In our tests, the formation energies of CoSb, Co₂P, Zr₂Co, HfCo₂, FeGe, FeSi and Cr₃Si lay about 0.1 to 0.2 eV per atom above measured ones, but those of Pt's alloys with Cr or Fe (CrPt₃, FePt, FePt₃ and Fe₃Pt) lay about as far below.", "r²SCAN can give a metal moments that are too large, or that the real one lacks, and can choose the wrong order."], "structure": {"cell": {"a": 6.438, "c": 5.651}, "sites": [["Zr", "8j", 0.173, 0.673, 0.25], ["Co", "2a", 0, 0, 0], ["Ir", "2b", 0, 0, 0.5]], "relaxed_in": "r²SCAN", "before_relaxation": {"source": "a calculated one from the Alexandria database", "space_group": "I422", "cell": {"a": 6.469, "c": 5.609}, "sites": [["Zr", "8j", 0.1701, 0.6701, 0.25], ["Co", "2a", 0, 0, 0], ["Ir", "2b", 0, 0, 0.5]]}}, "values": {"formation_energy_eV_per_atom": -0.446, "energy_above_hull_meV_per_atom": 43, "cohesive_energy_eV_per_atom": 6.21, "band_gap_eV": 0.0, "states_at_fermi_level_per_eV_per_atom": 0.93, "unenhanced_sommerfeld_coefficient_mJ_per_K2_per_mol_of_atoms": 2.2, "density_g_per_cm3": 8.73, "volume_Å3_per_atom": 19.52, "magnetic_order": "antiferromagnetic", "kind_of_order_is_decided_in_this_method": true, "net_moment_μB_per_formula_unit": 0.0, "formation_energy_with_spin_orbit_eV_per_atom": -0.448, "band_gap_with_spin_orbit_eV": 0.0, "states_at_fermi_level_with_spin_orbit_per_eV_per_atom": 0.95, "dimensions_of_bonding": 3, "is_polar": false, "nearest_neighbours_Å": {"Zr–Co": 2.77, "Zr–Ir": 2.77}, "neighbours": {"Zr": "2 Co at 2.77 Å, 2 Ir at 2.77 Å and 11 Zr (3 at 3.15, 4 at 3.37 and 4 at 3.60 Å)", "Co": "8 Zr at 2.77 Å and 2 Ir at 2.83 Å", "Ir": "8 Zr at 2.77 Å and 2 Co at 2.83 Å"}, "lowest_mixture_of_other_formulas": [{"formula": "Zr2Ir", "space_group": "Pnma", "share_of_atoms": 0.5, "formation_energy_eV_per_atom": -0.765, "structure_is_from": "Alexandria"}, {"formula": "ZrCo", "space_group": "Pm-3m", "share_of_atoms": 0.333, "formation_energy_eV_per_atom": -0.318, "structure_is_from": "the Materials Project"}, {"formula": "Zr", "share_of_atoms": 0.167}], "energy_above_that_mixture_meV_per_atom": 43}, "run_times": {"relaxation_and_ground_state": ["The learned potential PET-OMat, first guess at the structure, which DFT may not use (6 atoms): 8 s on 4 vCPUs (AMD EPYC).", "r²SCAN single point, 7 runs: from 8 s (6 atoms, 360 k-points, light settings) to 47 s (6 atoms, 768 k-points, spin-polarised) on 4 vCPUs (AMD EPYC), summing to 2.9 min.", "r²SCAN single point, 7 runs (spin-polarised): from 14 s (12 atoms, 180 k-points, light settings) to 51 s (24 atoms, 192 k-points) on 16 vCPUs (AMD EPYC), summing to 3.3 min.", "r²SCAN relaxation, 3 runs (spin-polarised): from 18 s (6 atoms, 7×7×7 k-mesh, 5 steps) to 92 s (24 atoms, 192 k-points, 5 steps) on 16 vCPUs (AMD EPYC), summing to 2.8 min.", "r²SCAN single point with band energies (24 atoms, 192 k-points, bands at 61 k-points, spin-polarised): 1.8 min on 16 vCPUs (AMD EPYC).", "r²SCAN single point with density of states (24 atoms, 75 k-points, 600-point k-mesh for the density of states, spin-polarised): 49 s on 16 vCPUs (AMD EPYC).", "r²SCAN+SOC single point with density of states (24 atoms, 75 k-points, 600-point k-mesh for the density of states): 2.7 min on 16 vCPUs (AMD EPYC).", "Together these used 3.3 vCPU-hours."]}}